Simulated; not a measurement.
{"series": "The residual resistivity of carbides with H on sites of C, about 3 for each 100 of all the crystal's sites", "what_changes": "the host", "about": "These values are gathered from the members' own records, and the series may have further members that aren't given here. A pair of members is compared in the methods that have both. The methods disagree on it if two put it in opposite orders, each by more than any stated margin, and it's otherwise too close to tell if one is within that margin. Signs are counted likewise. A percentage is null where the mean size is within the margin. Agreement between methods doesn't show that they're right.", "quantities": [{"quantity": "the residual resistivity, in µΩ·cm", "methods_and_checks": ["The Kubo–Greenwood formula on plane-wave DFT in VASP, with our own extrapolation from an added scattering rate η to none, in three random supercells of about 200 sites, with their atoms at rest after relaxations by a learned potential and then PBEsol. The cells' scatter leaves a value unsure by several per cent or more, in all the methods alike, so close members' order is unsure. We didn't calculate whether a crystal would hold so much disorder. We compared about 680 of our results with about 3 defects for each 100 sites, in PBEsol, with the dilute limit by another method and program, which they needn't match exactly. In hosts with ample carriers, about 530 defects with no spin gave a median of 0.99 times that limit, with four fifths between 0.78 and 1.22 times, and all between 0.3 and 2.5. Another 70 weak scatterers, whose limit is under 5 µΩ·cm, gave 0.8 to 2.3 times, and 34 that were run with spin 0.2 to 1.9. In semimetals and other hosts with few carriers, 46 gave 0.1 to 3.3 times. That leaves out the cases that we call unresolved and ten whose guests lay in another place, and no larger amount was compared. The functionals share these errors, so their spread is no bound on them. This method narrowly passed its lab check on crystals. r²SCAN (or PBEsol, for three with moments) was off by a factor of 1.32 on average, where our limit for passing is 1.35, against the measured residual resistivities of 21 crystals with 2 to 26% of vacancies or solutes. It gave 0.6 to 1.3 times the measured value, but 3.5 times for one nitride whose perfect crystal is unstable. It put in the right order all ten pairs that differ only in amount, and whose measured values differ by over 20%. None had interstitials or exchanged atoms, and none was of NiAl, TiN, Ru, Mo, Rh or Ir."], "members": [{"member": "TaC (rock salt), with 2.9 for each 100 of all its sites, which is 6% of its C sites", "r²SCAN": 32.9, "PBEsol": 32.8, "LDA": 32.7}, {"member": "TiC (rock salt), with 2.9 for each 100 of all its sites, which is 6% of its C sites", "r²SCAN": 158.0, "PBEsol": 163.0, "LDA": 165.0}, {"member": "WC (WC type), with 2.9 for each 100 of all its sites, which is 6% of its C sites", "note": "In r²SCAN, PBEsol and LDA a higher range of η moves the value by over 20%.", "r²SCAN": 65.8, "PBEsol": 71.1, "LDA": 67.8}], "agreement": {"margin": 2.0, "all methods": {"on_each_member's_sign": {"agree": 3, "disagree": 0}, "on_each_pair's_order": {"agree": 3, "disagree": 0}}, "PBEsol against r²SCAN": {"on_each_member's_sign": {"agree": 3, "disagree": 0}, "on_each_pair's_order": {"agree": 3, "disagree": 0}, "mean_difference": 3.4, "mean_absolute_difference_as_percent_of_the_mean_size": 4.1, "mean_absolute_difference_in_changes_between_members_as_percent_of_their_mean_size": 4.3}, "LDA against r²SCAN": {"on_each_member's_sign": {"agree": 3, "disagree": 0}, "on_each_pair's_order": {"agree": 3, "disagree": 0}, "mean_difference": 2.93, "mean_absolute_difference_as_percent_of_the_mean_size": 3.6, "mean_absolute_difference_in_changes_between_members_as_percent_of_their_mean_size": 5.8}}}]}